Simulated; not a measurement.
{"formula": "Zn2GeSe4", "space_group": "I-42m", "property": "elastic stiffness", "method": {"name": "r²SCAN, from the stresses under strains of about 1% with the atoms relaxed, at 0 K", "program": "dft", "known_error": "In our tests of r²SCAN on semiconductors and insulators without moments, the bulk modulus was typically 6% from the measured one (167 crystals), and the shear modulus 4%, mostly too high (57)."}, "notes": ["The constants are the independent ones, in Voigt's notation, with x along a and y in the plane of a and b.", "The first three moduli are a polycrystal's, as Hill's means of Reuss's and Voigt's bounds, and they give the sound speeds and the Debye temperature. The hydrostatic bulk modulus is a single crystal's, in the limit of zero pressure. The minimum conductivity is Cahill's estimate of what vibrations alone would carry in the same solid fully disordered, at high temperature, and isn't the crystal's.", "An elastically stable crystal can still have unstable vibrations.", "The remaining notes are on the crystal's structure and ground state.", "The gap in r²SCAN is typically 20 to 30% too narrow, by our tests."], "values": {"bulk_modulus_GPa": 40.8, "shear_modulus_GPa": 23.8, "young_modulus_GPa": 59.7, "poisson_ratio": 0.26, "elastically_stable": true, "elastic_constants_GPa": {"C11": 61.0, "C12": 22.3, "C13": 35.2, "C33": 62.7, "C44": 36.3, "C66": 27.2}, "density_g_per_cm3": 5.02, "hydrostatic_bulk_modulus_GPa": 40.4, "bulk_modulus_bounds_GPa": [40.4, 41.1], "shear_modulus_bounds_GPa": [21.4, 26.1], "universal_anisotropy_index": 1.1, "bulk_over_shear_modulus": 1.72, "young_moduli_along_x_y_z_GPa": [41.1, 41.1, 33.0], "linear_compressibilities_along_x_y_z_per_TPa": [10.0, 10.0, 4.7], "longitudinal_sound_speed_km_per_s": 3.8, "transverse_sound_speed_km_per_s": 2.17, "mean_sound_speed_km_per_s": 2.42, "debye_temperature_K": 248, "minimum_lattice_thermal_conductivity_W_per_m_K": 0.54}, "structure": {"cell": {"a": 5.699, "c": 10.571}, "sites": [["Zn", "4d", 0, 0.5, 0.25], ["Ge", "2a", 0, 0, 0], ["Se", "8i", 0.2484, 0.2484, 0.3833]], "relaxed_in": "r²SCAN", "starting_structure": "a calculated one from the Materials Project"}, "ground_state": {"method": "r²SCAN", "program": "dft", "energy_above_hull_meV_per_atom": 10, "magnetic_order": "none"}, "run_times": {"this_property": ["r²SCAN relaxation in a fixed cell for the elastic constants, 2 runs (7 atoms, 5×5×5 k-mesh, 4 steps): 13 s each on 16 vCPUs (AMD EPYC).", "r²SCAN relaxation in a fixed cell for the elastic constants, 3 runs (7 atoms, 5×5×5 k-mesh): from 10 s (1 step) to 27 s (4 steps) on 4 vCPUs (AMD EPYC), summing to 64 s.", "Together these used 11 vCPU-minutes."]}}